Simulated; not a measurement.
{"material": "A free film of monoclinic (P2₁/c) Hf0.5Zr0.5O2 with (100) faces, 6 layers of cations thick, at its crystal's own lattice, with 2 × (NH3 taken up) on each face of the cell", "series": ["A free film of monoclinic (P2₁/c) Hf0.5Zr0.5O2 with (100) faces, 6 layers of cations thick, at its crystal's own lattice, with both faces ended alike. What changes is the ending.", "A free film of Hf0.5Zr0.5O2 with faces that come from the fluorite cube's {100}, 6 layers of cations thick, at its crystal's own lattice, with 2 × (NH3 taken up) on each face of the cell. What changes is the phase and its face.", "A free film of a compound in the phase monoclinic (P2₁/c) with (100) faces, 6 layers of cations thick, at its crystal's own lattice, with 2 × (NH3 taken up) on each face of the cell. What changes is the compound.", "A free film of monoclinic (P2₁/c) Hf0.5Zr0.5O2 with (100) faces, 6 layers of cations thick, at its crystal's own lattice, with n × (NH3 taken up) on each face of the cell. What changes is the number n."], "method": "Plane-wave PAW DFT in VASP 6.6.1, with static nuclei and a 600 eV cutoff, on a neutral periodic film of Hf6Zr6O24H12N4 with 14 Å of vacuum and a dipole correction. It was cut from the crystal's r²SCAN+rVV10 structure (indexed on a cell of 5.107, 5.209 and 5.268 Å at 90.0°, 99.2° and 90.0°), with a face of 5.209 × 5.268 Å at 90.0°. Hf and Zr fill alternate planes, which cross the film. Energies are on a 2×2 k-mesh that is shifted off Γ. Levels are on a 2×2 one with Γ, which can miss a band's edge, and so are HSE06's energies, as differences from r²SCAN+rVV10's. One-shot HSE06 is HSE06's energy and levels on r²SCAN+rVV10's orbitals, without self-consistency. There is no vibrational energy, substrate or electrode. The learned potential PET-MAD, with an electrostatic term of ours, relaxed 776 arrangements of a face on 1 cut of the crystal, with the inside held, and then 33 whole films. With its steps, r²SCAN+rVV10 relaxed 1 structure. No larger cell was searched, and no other phase unless the film fell into it. Every atom was free, with no symmetry. The other functionals' values are single points on that structure and on its crystal's. By our own marks, a film keeps its phase if at most a twentieth of its middle layers' bonds break, as few are new, and as vectors they lie within 0.42 Å of the crystal's on average. A bond that moves by over 1.2 Å counts as broken.", "known_errors": ["r²SCAN+rVV10's adsorption energies of water, with no vibrations, against 10 heats measured on oxides' powders: 39% off on average (our mark is 25%), and 10 are too large in size; the changes between them are 59% off (mark 50%), and 26 of 33 go the right way. This missed our marks.", "r²SCAN+rVV10's adsorption energies of water and ammonia, with no vibrations, against 6 from thermal desorption off single faces of TiO2 and MgO: 24% off on average (our mark is 25%), and 5 are too large in size; the changes between them are 40% off (mark 50%), and 6 of 6 go the right way. This met our marks.", "r²SCAN+rVV10's surface energies with water, against 7 measured on powders: 62% off on average (our mark is 25%), and 0 are too large in size; the changes between them are 92% off (mark 50%), and 13 of 17 go the right way. This missed our marks.", "The crystals' ionisation energies in HSE06, one-shot or self-consistent, against 9 from photoemission on oxides and GaN: 7% off on average (our mark is 10%), and 3 are too large in size; the changes between them are 71% off (mark 50%), and 24 of 27 go the right way. This missed our marks.", "A search with twice the effort, from another seed, found a lower form, by over 0.02 J/m², in 3 of 34 films with an ending or moved ions that keep their phase. The largest gain was 0.09 J/m², or 8% of their mean surface energy.", "The records give the forms so found, but a film with no such start may have missed as much.", "With hydrogen on the faces, the levels depend on which of several nearly tied arrangements is lowest. In 33 of our first 94 watered films with several forms, those within 0.1 eV of each other differed by over 0.5 eV in the vacuum's step, and by up to 1.9 eV, or 30% of an ionisation energy.", "In PBEsol, Quantum ESPRESSO's energies for each area differ from VASP's by 1.1% on average, in 82 of our bare films.", "On average over the 306 of our bare Hf0.5Zr0.5O2 films that had both, one-shot HSE06 differs from self-consistent HSE06 by 0.2% in the energy for each area, +0.05 eV (+0.6%) in the ionisation energy and +0.13 eV (+2.4%) in the gap."], "doubts": ["Some of these results are doubtful; see the notes after them."], "thickness_at_the_crystal's_density_nm": 1.51, "r²SCAN+rVV10_phase": "Of the 40 bonds that its middle has as cut, it has broken 0, and it has made 0 new. As vectors they lie 0.02 Å from the crystal's. The coordination there is 6.8. So it keeps its phase.", "energies": {"about": "The film's energy over that of its crystal and the gases, for the area of its two faces, so it's their mean. The cell takes up 4 NH3, as free molecules at 0 K.", "surface_energy_J_per_m2": {"r²SCAN+rVV10": 0.488, "r²SCAN": 0.487, "PBEsol": 0.348, "LDA": 0.08, "one-shot HSE06": 0.602, "HSE06": 0.596, "spread_as_percent_of_the_main_value": 107}, "the_compound's_usual_phase": "monoclinic (P2₁/c)", "the_film's_energy_over_that_phase's_crystal_and_the_gases_meV_per_cation": {"r²SCAN+rVV10": 139.2, "r²SCAN": 139.1, "PBEsol": 99.2, "LDA": 22.8, "one-shot HSE06": 171.9, "HSE06": 170.1}, "coverage": "7.29 × (NH3 taken up) per nm²", "energy_of_the_change_from_the_bare_film_eV": {"for": "each (NH3 taken up)", "r²SCAN+rVV10": -1.35, "r²SCAN": -1.155, "PBEsol": -1.155, "LDA": -1.574, "one-shot HSE06": -0.955, "HSE06": -0.958, "methods_agree_on_the_sign": "yes"}}, "r²SCAN+rVV10_stress": {"about": "The film's stress beyond its crystal's, as the mean of its two faces. It's positive where a face would shrink, and x is along the cell's first axis.", "surface_stress_N_per_m": {"xx": -0.48, "yy": 0.32, "xy": 0.0}}, "levels_eV": {"the_top's_vacuum_over_the_bottom's": {"r²SCAN+rVV10": -0.01, "r²SCAN": -0.01, "PBEsol": -0.01, "LDA": -0.01, "HSE06": -0.01}, "about_the_edges": "Against the vacuum beside each face. The film's own edges are its last filled and first empty levels, wherever in the film they lie. The crystal's edges are those of the bulk, placed by the mean potential at the middle layers' cations, so they leave out surface states and confinement.", "the_film's_own_edges": {"r²SCAN+rVV10": {"top": {"ionisation_energy": 4.51, "electron_affinity": 0.44}, "bottom": {"ionisation_energy": 4.52, "electron_affinity": 0.45}, "gap": 4.07}, "one-shot HSE06": {"top": {"ionisation_energy": 5.25, "electron_affinity": 0.56}, "bottom": {"ionisation_energy": 5.26, "electron_affinity": 0.56}, "gap": 4.69}, "HSE06": {"top": {"ionisation_energy": 5.16, "electron_affinity": 0.57}, "bottom": {"ionisation_energy": 5.17, "electron_affinity": 0.58}, "gap": 4.59}}, "the_crystal's_edges": {"r²SCAN+rVV10": {"top": {"ionisation_energy": 4.45, "electron_affinity": 0.19}, "bottom": {"ionisation_energy": 4.46, "electron_affinity": 0.19}, "gap": 4.27}, "one-shot HSE06": {"top": {"ionisation_energy": 5.19, "electron_affinity": -0.26}, "bottom": {"ionisation_energy": 5.19, "electron_affinity": -0.26}, "gap": 5.45}, "HSE06": {"top": {"ionisation_energy": 5.1, "electron_affinity": -0.25}, "bottom": {"ionisation_energy": 5.11, "electron_affinity": -0.25}, "gap": 5.35}}, "change_in_the_crystal's_ionisation_energy_from_the_bare_film_as_the_faces'_mean": {"r²SCAN+rVV10": -3.37, "one-shot HSE06": -3.37, "HSE06": -3.47, "methods_agree_on_the_sign": "yes"}}, "r²SCAN+rVV10_structure": {"about": "Coordinations are Hoppe's effective ones, with their weighted bond lengths. An anion's charge is Bader's, with its hydrogens'. A face's anions are those down to 1.2 Å under its outer layer of cations.", "space_group_within_0.05_A": "P2_1", "its_cut_leaves_two_like_faces": true, "the_crystal": {"coordination": 6.7, "bond_A": 2.134, "bader_charge_e": 2.66, "anions": ["4 O on 3 cations at 2.09 Å, -1.31 e", "4 O on 4 cations at 2.20 Å, -1.36 e"]}, "layers_of_cations_from_the_top": {"coordination": [6.5, 6.8, 6.8, 6.8, 6.8, 6.5], "bond_A": [2.15, 2.132, 2.134, 2.134, 2.132, 2.15], "bader_charge_e": [2.6, 2.66, 2.66, 2.66, 2.66, 2.6]}, "spacings_between_them_A": [2.217, 2.793, 2.242, 2.793, 2.217], "their_changes_from_the_crystal's_percent": [-1.5, 0.1, -0.4, 0.1, -1.5], "each_face's_anions_and_any_foreign_ones_inside": {"top": ["2 NH3 on 1 cation at 2.35 Å, +0.04 e", "2 O on 2 cations at 2.04 Å, -1.29 e", "2 O on 4 cations at 2.23 Å, -1.36 e"], "bottom": ["2 NH3 on 1 cation at 2.35 Å, +0.04 e", "2 O on 2 cations at 2.04 Å, -1.29 e", "2 O on 4 cations at 2.23 Å, -1.36 e"]}, "cell_A": [[5.209, 0.0, 0.0], [0.0, 5.268, 0.0], [0.0, 0.0, 31.9]], "fractional_positions": {"H": "0.0809 0.7157 0.7813; 0.4250 0.2125 0.7788; 0.0354 0.4412 0.7576; 0.4594 0.9396 0.7544; 0.3250 0.5872 0.7533; 0.1737 0.0935 0.7511; 0.6738 0.7030 0.2489; 0.8247 0.2095 0.2467; 0.9593 0.8573 0.2457; 0.5351 0.3556 0.2425; 0.9254 0.5845 0.2212; 0.5805 0.0812 0.2187", "N": "0.1296 0.6104 0.7560; 0.3702 0.1117 0.7533; 0.8702 0.6850 0.2467; 0.6293 0.1864 0.2440", "O": "0.8540 0.0841 0.7236; 0.6430 0.5827 0.7236; 0.2369 0.4986 0.6673; 0.2662 0.0036 0.6670; 0.7431 0.9850 0.6476; 0.7596 0.4816 0.6476; 0.1527 0.8951 0.5911; 0.3417 0.3937 0.5905; 0.8432 0.2489 0.5674; 0.6509 0.7475 0.5666; 0.2599 0.1609 0.5085; 0.2416 0.6566 0.5084; 0.7415 0.1395 0.4916; 0.7599 0.6352 0.4915; 0.1507 0.0485 0.4335; 0.3430 0.5472 0.4326; 0.8417 0.4024 0.4095; 0.6527 0.9008 0.4089; 0.2594 0.3145 0.3524; 0.2429 0.8112 0.3524; 0.7661 0.7926 0.3330; 0.7368 0.2974 0.3327; 0.3540 0.7119 0.2764; 0.1427 0.2135 0.2764", "Zr": "0.9362 0.7496 0.6929; 0.4528 0.7357 0.6226; 0.9563 0.9050 0.5352; 0.4563 0.8911 0.4648; 0.9526 0.0604 0.3774; 0.4360 0.0466 0.3071", "Hf": "0.5621 0.2500 0.6916; 0.0471 0.2351 0.6228; 0.5435 0.4051 0.5351; 0.0435 0.3909 0.4649; 0.5470 0.5609 0.3772; 0.0619 0.5461 0.3085"}}, "notes_on_the_results": {"doubts": ["The first empty level of the film lies so near the vacuum's that it may be a state of the vacuum."]}, "run_times": ["a crystal's r²SCAN+rVV10 relaxation in VASP, with steps from PET-MAD (12 atoms): 255 s on 16 vCPUs (AMD EPYC).", "a search of the faces with the learned potential PET-MAD, 5 runs (36 to 52 atoms): 131 to 545 s each on 16 vCPUs (AMD EPYC, Intel Xeon).", "a film's r²SCAN+rVV10 relaxation in VASP, with steps from PET-MAD, 4 runs (36 to 52 atoms): 414 to 761 s each on 16 vCPUs (AMD EPYC, Intel Xeon).", "relaxations with the learned potential PET-MAD, 2 runs (36 to 52 atoms): 20 to 46 s each on 8 vCPUs (AMD EPYC, Intel Xeon).", "a film's single points in VASP, in r²SCAN+rVV10, r²SCAN, PBEsol and the LDA, with Bader's charges by critic2, 2 runs (36 to 52 atoms): 462 to 950 s each on 16 vCPUs (AMD EPYC, Intel Xeon).", "a film's one-shot HSE06 single point in VASP, after one in r²SCAN+rVV10, 2 runs (36 to 52 atoms): 462 to 635 s each on 16 vCPUs (AMD EPYC).", "a film's HSE06 single point in VASP, after one in r²SCAN+rVV10, 2 runs (36 to 52 atoms): 2,430 to 3,491 s each on 32 vCPUs (AMD EPYC, Intel Xeon).", "a crystal's single points in VASP, in r²SCAN+rVV10, r²SCAN, PBEsol and the LDA, with Bader's charges by critic2 (12 atoms): 189 s on 8 vCPUs (AMD EPYC).", "a crystal's one-shot HSE06 single point in VASP, after one in r²SCAN+rVV10, 2 runs (12 atoms): 116 to 210 s each on 8 vCPUs (AMD EPYC).", "a crystal's HSE06 single point in VASP, after one in r²SCAN+rVV10 (12 atoms): 523 s on 16 vCPUs (Intel Xeon).", "a crystal's single points in VASP, in r²SCAN+rVV10, r²SCAN, PBEsol and the LDA, with Bader's charges by critic2 (12 atoms): 322 s on 16 vCPUs (AMD EPYC).", "a crystal's HSE06 single point in VASP, after one in r²SCAN+rVV10 (12 atoms): 929 s on 32 vCPUs (AMD EPYC).", "a molecule's r²SCAN+rVV10 relaxation in VASP, and its single points in the other functionals (4 atoms): 344 s on 16 vCPUs (Intel Xeon)."]}